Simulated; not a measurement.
{"series": "AlN with n Ca on cation sites and n Hf on cation sites, in a cell of 48 formula units, as a film at -2% strain", "what_changes": "the number n", "about": "These values are gathered from the members' own records, and the series may have further members that aren't given here. A pair of members is compared in the methods that have both. The methods disagree on it if two put it in opposite orders, each by more than any stated margin, and it's otherwise too close to tell if one is within that margin. Signs are counted likewise. A percentage is null where the mean size is within the margin. Agreement between methods doesn't show that they're right.", "quantities": [{"quantity": "the wurtzite phase's gap, in eV", "methods_and_checks": ["DFT, from structures that the learned potential PET-MAD proposed. Each semilocal functional has its own relaxations, and any other method is a single point on those of r²SCAN+rVV10. A film is a bulk cell, strained from its own composition's stress-free wurtzite phase. The gap counts a defect's level. The nearest checks against measurements follow. The HSE06 gap, against AlScN, AlBN, AlYN and ZnMgO films: 12% off on 13 values (mark 10%); the changes are 39% off; 7 of 8 go the right way. This missed our marks."], "members": [{"member": "n = 0 (Al48N48)", "r²SCAN+rVV10": 5.27, "r²SCAN": 5.27, "PBEsol": 4.45, "LDA": 4.77, "HSE06": 6.02, "G₀W₀@r²SCAN": 6.83}, {"member": "n = 4 (Al40Ca4Hf4N48)", "r²SCAN+rVV10": 2.84, "r²SCAN": 2.86, "PBEsol": 2.43, "LDA": 2.41, "HSE06": 3.65}, {"member": "n = 8 (Al32Ca8Hf8N48)", "r²SCAN+rVV10": 2.18, "r²SCAN": 2.2, "PBEsol": 1.81, "LDA": 1.77, "HSE06": 2.95}], "agreement": {"margin": 0.03, "all methods": {"on_each_member's_sign": {"agree": 3, "disagree": 0}, "on_each_pair's_order": {"agree": 3, "disagree": 0}}, "r²SCAN against r²SCAN+rVV10": {"on_each_member's_sign": {"agree": 3, "disagree": 0}, "on_each_pair's_order": {"agree": 3, "disagree": 0}, "mean_difference": 0.0133, "mean_absolute_difference_as_percent_of_the_mean_size": 0.4, "mean_absolute_difference_in_changes_between_members_as_percent_of_their_mean_size": 0.6}, "PBEsol against r²SCAN+rVV10": {"on_each_member's_sign": {"agree": 3, "disagree": 0}, "on_each_pair's_order": {"agree": 3, "disagree": 0}, "mean_difference": -0.533, "mean_absolute_difference_as_percent_of_the_mean_size": 15.5, "mean_absolute_difference_in_changes_between_members_as_percent_of_their_mean_size": 14.6}, "LDA against r²SCAN+rVV10": {"on_each_member's_sign": {"agree": 3, "disagree": 0}, "on_each_pair's_order": {"agree": 3, "disagree": 0}, "mean_difference": -0.447, "mean_absolute_difference_as_percent_of_the_mean_size": 13.0, "mean_absolute_difference_in_changes_between_members_as_percent_of_their_mean_size": 2.9}, "HSE06 against r²SCAN+rVV10": {"on_each_member's_sign": {"agree": 3, "disagree": 0}, "on_each_pair's_order": {"agree": 3, "disagree": 0}, "mean_difference": 0.777, "mean_absolute_difference_as_percent_of_the_mean_size": 22.6, "mean_absolute_difference_in_changes_between_members_as_percent_of_their_mean_size": 1.9}}}, {"quantity": "the barrier to uniform reversal by the layered hexagonal structure, in meV per formula unit", "methods_and_checks": ["DFT, from structures that the learned potential PET-MAD proposed. Each semilocal functional has its own relaxations, and any other method is a single point on those of r²SCAN+rVV10. A film is a bulk cell, strained from its own composition's stress-free wurtzite phase. A barrier is its top over the starting state, so it leaves out the larger climb from any lower structure on the way. Barriers have no measured values. The nearest checks against measurements follow, for r²SCAN+rVV10. The steepest slope of a uniform reversal's energy against its polarisation, in stress-free cells, against alloy films' coercive fields: 4.0 times as large on 9 values (mark 50%). This missed our marks. In clamped AlScN it's 6 times. Films switch by nuclei and moving walls. That slope's relative changes, against those of coercive fields: the changes are 39% off; 12 of 14 go the right way. This met our marks."], "members": [{"member": "n = 0 (Al48N48)", "r²SCAN+rVV10": 609.6, "r²SCAN": 611.4, "PBEsol": 567.5, "LDA": 583.8, "HSE06": 603.5, "RPA@r²SCAN": 605.1}, {"member": "n = 4 (Al40Ca4Hf4N48)", "r²SCAN+rVV10": 513.6, "r²SCAN": 514.4, "PBEsol": 470.3, "LDA": 480.7, "HSE06": 509.2}, {"member": "n = 8 (Al32Ca8Hf8N48)", "r²SCAN+rVV10": 447.6, "r²SCAN": 449.5, "PBEsol": 395.7, "LDA": 398.3, "HSE06": 448.0}], "agreement": {"margin": 2.0, "all methods": {"on_each_member's_sign": {"agree": 3, "disagree": 0}, "on_each_pair's_order": {"agree": 3, "disagree": 0}}, "r²SCAN against r²SCAN+rVV10": {"on_each_member's_sign": {"agree": 3, "disagree": 0}, "on_each_pair's_order": {"agree": 3, "disagree": 0}, "mean_difference": 1.5, "mean_absolute_difference_as_percent_of_the_mean_size": 0.3, "mean_absolute_difference_in_changes_between_members_as_percent_of_their_mean_size": 0.7}, "PBEsol against r²SCAN+rVV10": {"on_each_member's_sign": {"agree": 3, "disagree": 0}, "on_each_pair's_order": {"agree": 3, "disagree": 0}, "mean_difference": -45.8, "mean_absolute_difference_as_percent_of_the_mean_size": 8.7, "mean_absolute_difference_in_changes_between_members_as_percent_of_their_mean_size": 6.0}, "LDA against r²SCAN+rVV10": {"on_each_member's_sign": {"agree": 3, "disagree": 0}, "on_each_pair's_order": {"agree": 3, "disagree": 0}, "mean_difference": -36.0, "mean_absolute_difference_as_percent_of_the_mean_size": 6.9, "mean_absolute_difference_in_changes_between_members_as_percent_of_their_mean_size": 14.5}, "HSE06 against r²SCAN+rVV10": {"on_each_member's_sign": {"agree": 3, "disagree": 0}, "on_each_pair's_order": {"agree": 3, "disagree": 0}, "mean_difference": -3.37, "mean_absolute_difference_as_percent_of_the_mean_size": 0.7, "mean_absolute_difference_in_changes_between_members_as_percent_of_their_mean_size": 4.0}}}, {"quantity": "the barrier on the lowest free path found, in meV per formula unit", "methods_and_checks": ["DFT, from structures that the learned potential PET-MAD proposed. Each semilocal functional has its own relaxations, and any other method is a single point on those of r²SCAN+rVV10. A film is a bulk cell, strained from its own composition's stress-free wurtzite phase. A barrier is its top over the starting state, so it leaves out the larger climb from any lower structure on the way. On a free path the rows of atoms needn't reverse in step, so its barrier depends on the cell's size. The main method is r²SCAN+rVV10. The other methods have only the saddle that is highest in the main one. Barriers have no measured values. The nearest checks against measurements follow, for r²SCAN+rVV10. The steepest slope of a uniform reversal's energy against its polarisation, in stress-free cells, against alloy films' coercive fields: 4.0 times as large on 9 values (mark 50%). This missed our marks. In clamped AlScN it's 6 times. Films switch by nuclei and moving walls. That slope's relative changes, against those of coercive fields: the changes are 39% off; 12 of 14 go the right way. This met our marks."], "members": [{"member": "n = 0 (Al48N48)", "r²SCAN+rVV10": 106.1, "r²SCAN": 101.7, "PBEsol": 104.1, "LDA": 108.2, "HSE06": 102.7}, {"member": "n = 4 (Al40Ca4Hf4N48)", "r²SCAN+rVV10": 80.6, "r²SCAN": 77.0, "PBEsol": 77.1, "LDA": 80.6, "HSE06": 76.2}, {"member": "n = 8 (Al32Ca8Hf8N48)", "r²SCAN+rVV10": 38.9, "r²SCAN": 36.9, "PBEsol": 38.2, "LDA": 40.2, "HSE06": 34.8}], "agreement": {"margin": 2.0, "all methods": {"on_each_member's_sign": {"agree": 3, "disagree": 0}, "on_each_pair's_order": {"agree": 3, "disagree": 0}}, "r²SCAN against r²SCAN+rVV10": {"on_each_member's_sign": {"agree": 3, "disagree": 0}, "on_each_pair's_order": {"agree": 3, "disagree": 0}, "mean_difference": -3.33, "mean_absolute_difference_as_percent_of_the_mean_size": 4.4, "mean_absolute_difference_in_changes_between_members_as_percent_of_their_mean_size": 3.6}, "PBEsol against r²SCAN+rVV10": {"on_each_member's_sign": {"agree": 3, "disagree": 0}, "on_each_pair's_order": {"agree": 3, "disagree": 0}, "mean_difference": -2.07, "mean_absolute_difference_as_percent_of_the_mean_size": 2.7, "mean_absolute_difference_in_changes_between_members_as_percent_of_their_mean_size": 4.2}, "LDA against r²SCAN+rVV10": {"on_each_member's_sign": {"agree": 3, "disagree": 0}, "on_each_pair's_order": {"agree": 3, "disagree": 0}, "mean_difference": 1.13, "mean_absolute_difference_as_percent_of_the_mean_size": 1.5, "mean_absolute_difference_in_changes_between_members_as_percent_of_their_mean_size": 3.1}, "HSE06 against r²SCAN+rVV10": {"on_each_member's_sign": {"agree": 3, "disagree": 0}, "on_each_pair's_order": {"agree": 3, "disagree": 0}, "mean_difference": -3.97, "mean_absolute_difference_as_percent_of_the_mean_size": 5.3, "mean_absolute_difference_in_changes_between_members_as_percent_of_their_mean_size": 1.5}}}, {"quantity": "the polarisation that reverses by the layered hexagonal structure, in μC/cm²", "methods_and_checks": ["DFT, from structures that the learned potential PET-MAD proposed. Each semilocal functional has its own relaxations, and any other method is a single point on those of r²SCAN+rVV10. A film is a bulk cell, strained from its own composition's stress-free wurtzite phase. The nearest checks against measurements follow, for r²SCAN+rVV10. The polarisation, against the remanent one of AlScN, AlBN, AlYN, AlGdN, GaScN and ZnMgO films: 7% off on 15 values (mark 10%); the changes are 37% off; 6 of 6 go the right way. This met our marks."], "members": [{"member": "n = 0 (Al48N48)", "r²SCAN+rVV10": 144.7, "r²SCAN": 144.4, "PBEsol": 143.8, "LDA": 146.3}, {"member": "n = 4 (Al40Ca4Hf4N48)", "r²SCAN+rVV10": 133.4, "r²SCAN": 133.0, "PBEsol": 132.6, "LDA": 134.7}, {"member": "n = 8 (Al32Ca8Hf8N48)", "r²SCAN+rVV10": 123.7, "r²SCAN": 123.4, "PBEsol": 123.0, "LDA": 124.7}], "agreement": {"margin": 0.3, "all methods": {"on_each_member's_sign": {"agree": 3, "disagree": 0}, "on_each_pair's_order": {"agree": 3, "disagree": 0}}, "r²SCAN against r²SCAN+rVV10": {"on_each_member's_sign": {"agree": 3, "disagree": 0}, "on_each_pair's_order": {"agree": 3, "disagree": 0}, "mean_difference": -0.333, "mean_absolute_difference_as_percent_of_the_mean_size": 0.2, "mean_absolute_difference_in_changes_between_members_as_percent_of_their_mean_size": 0.5}, "PBEsol against r²SCAN+rVV10": {"on_each_member's_sign": {"agree": 3, "disagree": 0}, "on_each_pair's_order": {"agree": 3, "disagree": 0}, "mean_difference": -0.8, "mean_absolute_difference_as_percent_of_the_mean_size": 0.6, "mean_absolute_difference_in_changes_between_members_as_percent_of_their_mean_size": 1.0}, "LDA against r²SCAN+rVV10": {"on_each_member's_sign": {"agree": 3, "disagree": 0}, "on_each_pair's_order": {"agree": 3, "disagree": 0}, "mean_difference": 1.3, "mean_absolute_difference_as_percent_of_the_mean_size": 1.0, "mean_absolute_difference_in_changes_between_members_as_percent_of_their_mean_size": 2.9}}}]}